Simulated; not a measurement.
{"formula": "CsYSe4", "space_group": "P4/nbm", "property": "refractive index and optical absorption", "method": {"name": "r²SCAN+rVV10 by independent particles, moved to HSE06's gap, without excitons, local fields, phonons or spin–orbit coupling", "program": "dft", "known_error": "In our tests on 54 crystals with direct gaps over 1.2 eV, it missed the refractive index measured below the gap by 3% on average, while Abbe numbers were about a quarter too high, and absorption near the edge was often only half the measured."}, "notes": ["Local fields, which are strong in a molecule or a molecular ion, would lower the index most along its bonds, and can halve the birefringence.", "The onsets share the error of HSE06's gap. In our tests on 150 semiconductors to which it gave 1 to 4 eV, HSE06 missed the measured gap by 0.3 eV on average, and was up to about 1 eV too narrow in ionic ones."], "caution": "The crystal's structure or ground state is in some doubt; see the notes after the results.", "structure": {"origin_choice": 2, "cell": {"a": 6.27, "c": 8.908}, "sites": [["Cs", "2a", 0.25, 0.25, 0], ["Y", "2b", 0.25, 0.25, 0.5], ["Se", "8m", 0.1146, 0.8854, 0.309]], "relaxed_in": "r²SCAN+rVV10", "starting_structure": "a calculated one, made by putting other elements into a structure from the Materials Project or the Crystallography Open Database and relaxing it with the learned potential PET-OMat"}, "values": {"refractive_index_at_long_wavelengths": 2.55, "electronic_permittivity": 6.52, "refractive_index_at_589_nm": 2.82, "refractive_index_at_589_nm_by_polarisation": {"across c": 3.03, "along c": 2.35}, "birefringence_at_long_wavelengths": 0.485, "birefringence_at_589_nm": 0.674, "abbe_number": null, "onset_of_direct_absorption_at_1_per_μm_eV": 2.47, "onset_above_band_gap_eV": 1.21, "onset_of_direct_absorption_at_10_per_μm_eV": 2.76, "direct_absorption_at_589_nm_per_μm": 0, "efficiency_of_an_ideal_solar_cell_0.5_μm_thick_by_direct_absorption_percent": 5.8}, "ground_state": {"method": "r²SCAN+rVV10", "program": "dft", "energy_above_hull_meV_per_atom": 0, "magnetic_order": "none"}, "notes_on_the_results": {"notes": ["Every transition is moved up by 0.51 eV, which makes the least direct gap 1.95 eV, as in HSE06. The band gap in HSE06 is 1.26 eV, and without phonons nothing is absorbed between the two.", "The transition across r²SCAN+rVV10's least direct gap, at Γ, is forbidden or nearly so: its Kane energy 2|p|²/m is under 0.01 eV. The first transition at that point whose mean Kane energy is 1 eV or more lies 1.88 eV higher.", "Direct absorption that is under 1 per μm, but can still matter in a thick piece, begins at the least direct gap of 1.95 eV.", "Some polarisation reaches 1 per μm at 2.44 eV, and at 2.62 eV all of them do, a spread of 0.18 eV. By axis, it is first reached at 2.44 eV across c and 2.62 eV along c.", "Up to 9 eV, the mean ε₂, smoothed by 0.1 eV, has peaks of 3.8 at 3.2 eV, 11 at 4.3 eV and 6.6 at 6.8 eV.", "The mean index rises by 0.3654 from 656 to 486 nm, for an Abbe number of 5.0, which doesn't count, since the crystal absorbs at or near those wavelengths.", "Sunlight (AM1.5G) offers 37.0 mA/cm² above the band gap of 1.26 eV, of which a film 500 nm thick on a mirror, with no reflection at its front, absorbs 6.8 by direct transitions. With only the radiative loss of a perfect absorber with that gap, a film's efficiency would be 5.8%. With so indirect a gap a real film also absorbs with a phonon's help, as silicon does, and could be far more efficient.", "The remaining notes are on the crystal's structure and ground state.", "At its size, the gap in r²SCAN+rVV10 is typically 20 to 40% too narrow, by our tests, and can be under half the real one."]}, "run_times": {"this_property": ["HSE06 single point with band energies (12 atoms, 75 k-points, bands at 5 k-points): 33 s on 16 vCPUs (AMD EPYC).", "r²SCAN+rVV10 single point with independent-particle optics (12 atoms, 96 k-points, 48-point k-mesh for the optics, 156 bands, k·p interpolation between the k-points): 44 s on 4 vCPUs (AMD EPYC).", "r²SCAN+rVV10 single point with independent-particle optics (12 atoms, 96 k-points, 1 k-point for the optics, 30 empty bands): 19 s on 4 vCPUs (AMD EPYC).", "Together these used 13 vCPU-minutes."]}}